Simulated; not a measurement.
{"formula": "TaS2", "space_group": "P-3m1", "property": "relaxed structure and formation energy", "method": {"name": "r²SCAN+rVV10", "program": "dft", "known_error": "On layered crystals in our tests, it missed measured formation enthalpies by 0.08 eV per atom and volumes by 1.9% on average. Its competing phases and elements may have used any of our builds. Put on one zero, their energies agreed within 0.13 meV per atom in nine of ten, but about one magnetic run in fifty ended in another state."}, "notes": ["A learned potential took the relaxation's first steps, and DFT finished it. No distortion of lower symmetry was looked for, except any that an order of spins or orbitals brings, so the crystal may be unstable against one.", "The values with spin–orbit coupling rest on a further run, with no atom moved. All the others leave it out.", "The hull is built from a list of measured and predicted phases of these elements, in the same method. Most of those were relaxed by a learned potential and then loosely by DFT, which in a few left the potential's cell as it was.", "In our tests the cohesive energies of 22 transition metals missed by 0.4 eV per atom on average, and a compound carries its elements' errors in proportion.", "The states at the Fermi level are averaged over about 0.1 eV.", "The formation energy is relative to bcc Ta and orthorhombic S₈."], "structure": {"cell": {"a": 3.365, "c": 5.953}, "sites": [["Ta", "1a", 0, 0, 0], ["S", "2d", "1/3", "2/3", 0.2553]], "relaxed_in": "r²SCAN+rVV10", "before_relaxation": {"source": "a calculated one from the Materials Project", "space_group": "P-3m1", "cell": {"a": 3.383, "c": 6.168}, "sites": [["Ta", "1a", 0, 0, 0], ["S", "2d", "1/3", "2/3", 0.2457]]}}, "values": {"formation_energy_eV_per_atom": -1.186, "energy_above_hull_meV_per_atom": 23, "cohesive_energy_eV_per_atom": 6.02, "band_gap_eV": 0.0, "states_at_fermi_level_per_eV_per_atom": 0.49, "unenhanced_sommerfeld_coefficient_mJ_per_K2_per_mol_of_atoms": 1.15, "density_g_per_cm3": 6.97, "volume_Å3_per_atom": 19.46, "magnetic_order": "none", "formation_energy_with_spin_orbit_eV_per_atom": -1.181, "band_gap_with_spin_orbit_eV": 0.0, "states_at_fermi_level_with_spin_orbit_per_eV_per_atom": 0.51, "dimensions_of_bonding": 2, "is_polar": false, "nearest_neighbours_Å": {"Ta–S": 2.47}, "neighbours": {"Ta": "6 S at 2.47 Å [TaS₆ octahedron, angles 86 to 94°]", "S": "3 Ta at 2.47 Å"}, "shortest_distances_of_other_pairs_Å": {"Ta–Ta": 3.37}, "lowest_mixture_of_other_formulas": [{"formula": "Ta27S50", "space_group": "P1", "share_of_atoms": 0.828, "formation_energy_eV_per_atom": -1.245, "structure_is_from": "the Materials Project"}, {"formula": "TaS3", "space_group": "P2_1/m", "share_of_atoms": 0.172, "formation_energy_eV_per_atom": -0.964, "structure_is_from": "the Materials Project"}], "energy_above_that_mixture_meV_per_atom": 10}, "measured": ["Measured: Sommerfeld coefficient 0.467 mJ/(K²·mol of atoms) (1T, powder, quenched; linear fit, large low-T deviation, may include impurity contribution, low-temperature heat capacity).", "Measured: Sommerfeld coefficient 0.9 mJ/(K²·mol of atoms) (1T, quenched with excess S; low-temperature points deviate upward, low-temperature heat capacity).", "Measured on TaS2 (phase not stated): cohesive energy 5.87 eV per atom.", "Measured: density 7.16 g/cm³ (1s, x-ray).", "Measured on TaS2 (P63/mmc): formation enthalpy -354 kJ/mol, or -1.223 eV/atom (powder, Kubaschewski's thermochemical tables).", "Measured on TaS2 (P63/mmc): formation enthalpy -354 kJ/mol (powder, Kubaschewski's thermochemical tables).", "Measured on TaS2 (phase not stated): formation enthalpy -84.6 kcal/mol (298 K).", "Measured on TaS2 (Fmm2): volume 35.06 Å³/atom (diffraction)."], "notes_on_the_results": {"notes": ["Through its 6 S, Ta shares edges with 6 Ta.", "The strongest bonds, judged by their lengths, form layers, and the shortest contact between those is S–S at 3.50 Å.", "The crystal lies 23 meV per atom above another structure of this formula, a measured one (COD 9007815) in space group P6_3/mmc. That structure has a formation energy of −1.209 eV per atom and 19.5 Å³ per atom, and is listed with 6 atoms in its primitive cell. On its own mesh of k-points, that structure's gap is zero in r²SCAN+rVV10 (a full calculation may find another magnetic order, and a gap that differs by about 1 eV).", "No lower state came from starting with parallel or opposed spins. The first, coarse run had moments, which died in the relaxation."]}, "run_times": {"relaxation_and_ground_state": ["r²SCAN+rVV10 single point, 6 runs: from 6 s (3 atoms, 196 k-points, spin-polarised) to 9 s (6 atoms, 324 k-points, spin-polarised, light settings) on 4 vCPUs (AMD EPYC), summing to 42 s.", "r²SCAN+rVV10 single point, 2 runs (6 atoms, 324 k-points, spin-polarised, light settings): 5 to 6 s each on 16 vCPUs (AMD EPYC).", "r²SCAN+rVV10 relaxation, 3 runs (3 atoms): from 8 s (726 k-points, spin-polarised, 7 steps) to 9 s (4,400 k-points, 6 steps) on 16 vCPUs (AMD EPYC), summing to 26 s.", "r²SCAN+rVV10 single point with band energies (3 atoms, 972 k-points, bands at 401 k-points): 12 s on 4 vCPUs (AMD EPYC).", "r²SCAN+rVV10 single point with density of states (3 atoms, 2,890 k-points): 12 s on 4 vCPUs (AMD EPYC).", "r²SCAN+rVV10+SOC single point with density of states (3 atoms, 2,890 k-points): 8 s on 16 vCPUs (AMD EPYC).", "Together these used 16 vCPU-minutes."]}}